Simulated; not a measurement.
{"formula": "MgNi2In", "space_group": "Fm-3m", "property": "surface energy and work function", "of": {"face": "(1 0 0)", "termination": "half a plane of Ni, with MgIn at 1.53 Å beneath it as cut"}, "method": {"name": "r²SCAN on a slab", "program": "dft", "known_error": "In our r²SCAN tests, work functions were 0.2 eV too low on average and up to 0.7 (37 faces of 16 crystals), and five elements' mean surface energies within 21% of measurement; compounds' are untested."}, "notes": ["The slab has no spin, so any moment that Ni would take up at the face is left out.", "The surface stress is rough: in our test on one face of a metal, it went from 0.8 to 1.9 N/m with the mesh and the thickness.", "The cut leaves half of one plane on each side, and a face that ends in a whole plane can have very different values.", "The cut breaks 21.4 Mg–Ni (2.65 Å), 21.4 Ni–In (2.65 Å), 21.4 Ni–Ni (3.06 Å) and 10.7 Mg–In (3.06 Å) bonds per nm², for the two new faces together.", "The slab is bare and stoichiometric. A learned potential (PET-OMat) chose its cut and starting positions, from which r²SCAN relaxed it. A reconstruction may have been missed, and no other thickness was tried."], "structure": {"cell": {"a": 6.118}, "sites": [["Mg", "4a", 0, 0, 0], ["Ni", "8c", 0.25, 0.25, 0.25], ["In", "4b", 0.5, 0.5, 0.5]], "relaxed_in": "r²SCAN", "starting_structure": "a calculated one from the Materials Project", "slab": {"atoms": 40, "thickness_A": 15.3, "surface_cell": {"a": 4.33, "b": 8.65, "gamma": 90.0}}}, "values": {"surface_energy_J_per_m2": 1.78, "work_function_eV": 4.19, "tensile_surface_stress_averaged_over_directions_N_per_m": -0.5, "outer_atoms_move_out_from_slab_middle_A": {"Ni": -0.39}}, "ground_state": {"method": "r²SCAN", "program": "dft", "energy_above_hull_meV_per_atom": 15, "magnetic_order": "none"}, "notes_on_the_results": {"notes": ["Another cut of this face gives 1.79 J/m², as the mean of its two sides."]}, "run_times": {"this_property": ["The learned potential PET-OMat, first guess at the structure, which DFT may not use (4 atoms): 10 s on 4 vCPUs (Intel Xeon).", "The learned potential PET-OMat, screening and relaxations of candidate slabs, 3 runs (at most 112 atoms): from 18 s (1 face) to 75 s (8 faces) on 16 vCPUs (Intel Xeon), summing to 1.9 min.", "r²SCAN relaxation in a fixed cell, 5 runs (cell with vacuum, 4 steps): from 11 s (16 atoms, 81 k-points) to 39 s (40 atoms, 45 k-points) on 16 vCPUs (AMD EPYC), summing to 2.2 min.", "r²SCAN single point, 6 runs: from 19 s (20 atoms, 169 k-points, cell with vacuum) to 60 s (40 atoms, 91 k-points, cell with vacuum) on 16 vCPUs (AMD EPYC), summing to 3.6 min.", "r²SCAN single point, 4 runs: from 19 s (4 atoms, 3,211 k-points) to 91 s (4 atoms, 3,510 k-points) on 4 vCPUs, summing to 2.8 min.", "Together these used 2.3 vCPU-hours.", "These runs were for 5 cuts of its faces together."]}}